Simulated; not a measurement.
{"formula": "MgAuF6", "space_group": "R-3", "property": "dielectric response", "method": {"name": "r²SCAN finite displacements for the vibrations and the Born charges, by forces and Berry phases, and HSE06 perturbation theory for the electronic permittivity, at 0 K, in its magnetic order and averaged over that order's domains", "program": "dft", "known_error": "In our tests of this method on magnetic insulators in which HSE06 gave a value, most of them with a U, the electronic permittivity was typically 5% from the measured one (12 crystals, whose mean errors reached 10%), and the static one typically 7% (15, many measured at room temperature, whose mean errors reached 21%), but no tested crystal had a moment on a 4d or 5d metal."}, "notes": ["Perturbation theory here doesn't take r²SCAN with spin, so the electronic permittivity is HSE06's, on the same structure.", "The indices and the reflectance, at normal incidence, hold well below the gap and above the vibrations, and the polarisability is by Clausius and Mossotti's relation. A single permittivity is a mean over directions, and the single index and the reflectance follow from the mean electronic permittivity. The principal indices are listed lowest first, and the birefringence is their spread.", "Tensors have x along a and y in the plane of a and b, and a Born tensor is that of the atom at its site's listed position, with a row for each direction of the field.", "The listed frequencies are harmonic, at Γ and transverse, with each degenerate set given once. Stability away from Γ wasn't calculated.", "The values leave out spin–orbit coupling.", "The remaining notes are on the crystal's structure and ground state.", "r²SCAN can choose the wrong magnetic order, or give one to a crystal that really has none."], "caution": "Some of these results are doubtful; see the notes after them.", "values": {"static_permittivity": 5.07, "electronic_permittivity": 2.8, "ionic_permittivity": 2.26, "refractive_index": 1.67, "principal_refractive_indices": [1.666, 1.666, 1.691], "birefringence": 0.025, "reflectance_below_the_gap": 0.064, "electronic_polarisability_Å3_per_formula_unit": 9.1, "static_permittivity_tensor": [[4.83, 0, 0], [0, 4.83, 0], [0, 0, 5.54]], "electronic_permittivity_tensor": [[2.77, 0, 0], [0, 2.77, 0], [0, 0, 2.86]], "born_charges_e": [{"site": "Mg", "mean": 2.57, "tensor": [[2.41, 0.75, 0], [-0.75, 2.41, 0], [0, 0, 2.9]]}, {"site": "Au", "mean": 2.98, "tensor": [[3.0, -0.07, 0], [0.07, 3.0, 0], [0, 0, 2.94]]}, {"site": "F", "mean": -0.93, "tensor": [[-1.19, -0.33, 0.63], [-0.1, -0.61, 0.18], [0.55, 0.28, -0.97]]}], "infrared_active_frequencies_cm-1": [184, 220, 229, 229, 371, 376, 542, 542], "permittivity_that_each_adds": [0.17, 0.3, 0.25, 0.09, 0.5, 0.24, 0.26, 0.45], "other_optical_frequencies_cm-1": [139, 224, 229, 253, 429, 574], "highest_polar_longitudinal_frequency_cm-1": 628}, "structure": {"cell": {"a": 5.019, "c": 13.962}, "sites": [["Mg", "3a", 0, 0, 0], ["Au", "3b", 0, 0, 0.5], ["F", "18f", 0.0001, 0.3526, 0.7492]], "relaxed_in": "r²SCAN", "starting_structure": "a calculated one from the Alexandria database"}, "ground_state": {"method": "r²SCAN", "program": "dft", "energy_above_hull_meV_per_atom": 66, "magnetic_order": "ferromagnetic", "kind_of_order_is_decided_in_this_method": false}, "notes_on_the_results": {"notes": ["Of the 2.26 that the ions add to the mean permittivity, 0.50 comes from the vibration at 371 cm⁻¹ (kinetic energy 58% Mg and 35% F), 0.45 from that at 542 cm⁻¹ (87% F and 11% Au) and 0.30 from that at 220 cm⁻¹ (81% F and 15% Au). The lowest vibration that adds 0.1 or more is at 184 cm⁻¹ (96% F), and adds 0.17. The polar vibrations' mean frequency, weighted by what each adds and taken over inverse squares, is 298 cm⁻¹.", "The lowest optical vibration's kinetic energy is 100% F, and the highest one's 100% F.", "Where the gap without exact exchange is narrow or closed, as it is here, HSE06's electronic permittivity can be far off.", "The structure's symmetry forbids piezoelectricity.", "For comparison, the crystal was relaxed again and calculated wholly in PBEsol, with a U of 2.5 eV on Au. Its volume there is 2.5% larger. Its gap on the k-mesh is then 0.91 eV. That gives a mean electronic permittivity of 3.18 and a static one of 5.51, with the lowest vibration at 126 cm⁻¹. That relaxation, and any run in PBEsol with phonons or Berry phases, count in this record's times, but not in its values.", "The remaining notes are on the crystal's structure and ground state.", "The magnetic order is undecided, since the lowest states are too close to rank with confidence.", "A distortion to a lower symmetry strains the crystal by up to 2.7% and shifts atoms by up to 0.08 Å, which is averaged out in the structure that is given.", "Without a U, the gap in r²SCAN of a compound with moments on an open d shell can be several times too narrow."]}, "run_times": {"this_property": ["r²SCAN finite-difference Γ-point phonons with their ground state (8 atoms, 240 k-points, spin-polarised): 2.7 min on 16 vCPUs (Intel Xeon).", "r²SCAN single point with Berry-phase polarisation, 25 runs (8 atoms, 448 k-points, spin-polarised): 9 to 45 s each on 16 vCPUs, summing to 10 min.", "HSE06 single point (8 atoms, 100 k-points, spin-polarised): 26 s on 16 vCPUs (Intel Xeon).", "HSE06 DFPT permittivity and Born charges with their ground state (8 atoms, 100 k-points, further k-points of its own for the field's response, spin-polarised): 4.6 min on 32 vCPUs (Intel Xeon).", "PBEsol+U single point, 4 runs (8 atoms, spin-polarised): from 8 s (48 k-points, light settings) to 11 s (90 k-points) on 4 vCPUs (Intel Xeon), summing to 38 s.", "PBEsol+U single point, 2 runs (8 atoms, spin-polarised): 13 s (384 k-points) and 14 s (392 k-points) on 16 vCPUs (Intel Xeon).", "PBEsol+U search for the lowest filling of the orbitals, 2 runs (8 atoms, 3×3×3 k-mesh, spin-polarised, light settings): 6 to 7 s each on 4 vCPUs (Intel Xeon).", "PBEsol+U relaxation (8 atoms, 210 k-points, spin-polarised, 11 steps): 25 s on 16 vCPUs (Intel Xeon).", "PBEsol+U single point with band energies, 2 runs (8 atoms, 392 k-points, spin-polarised): 6 s (bands at 61 k-points) and 19 s (bands at 657 k-points) on 16 vCPUs.", "PBEsol+U DFPT Γ-point phonons, permittivity and Born charges with their ground state (8 atoms, 6×6×6 k-mesh, further k-points of its own for the field's response, spin-polarised): 97 s on 16 vCPUs (Intel Xeon).", "Together these used 6.9 vCPU-hours."]}}